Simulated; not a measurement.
{"formula": "Cu2O", "space_group": "Imma", "property": "shifts of the vibrations at Γ with pressure", "method": {"name": "harmonic modes at Γ, from force constants by perturbation theory in r²SCAN, in cells with 2% less and more volume, with the shape and atoms relaxed", "program": "The DFT code, with our own scripts for the modes and their slopes", "known_error": "In our only test on a metal, Sb, the slope was nearly twice the measured one, while in 14 insulators without moments, half of 62 measured slopes, all under 10 cm⁻¹ per GPa, were met within 0.4."}, "notes": ["A Grüneisen parameter is −d ln ν/d ln V, and a slope is that times the frequency over the bulk modulus, both at zero pressure and 0 K.", "In our tests, two codes' Grüneisen parameters differed by up to 0.15 for lines above 170 cm⁻¹, and mostly by up to 0.4 for those from 90 to 150, and none under 90 was compared. For a line near 90 cm⁻¹ that pressure softens fast, they were −5.9 and −4.4.", "In our tests on 20 non-magnetic metals in r²SCAN, 1.5 times the k-points along each axis changed the highest line's Grüneisen parameter by 3% or less in 18, and by 10 and 14% in the other two.", "The k-points can move a metal's low modes far: in our tests a denser mesh raised one by half in one metal, and made a large imaginary one real in another.", "Wavevectors q are in the reciprocal axes of the conventional cell.", "The remaining notes are on the crystal's structure and ground state.", "r²SCAN binds monovalent Cu in oxides too weakly against divalent Cu and the metal, by about 0.1 eV for each Cu atom in our test against measurement. So it makes Cu₂O unstable against CuO and Cu, though the real one is stable.", "r²SCAN puts Cu's and Ag's filled d levels too high, so such a compound's gap is typically 0.8 to 1.5 eV too narrow, and can close."], "caution": "Some of these results are doubtful; see the notes after them.", "values": {"highest_mode_slope_cm-1_per_GPa": -1.0, "highest_mode_gruneisen_parameter": -0.05, "least_gruneisen_parameter_of_modes_from_50_cm-1": -2.8, "modes": [{"frequency_cm-1": 59, "symmetry": "Au", "allowed_in": "neither Raman nor infrared", "gruneisen_parameter": -2.8, "slope_cm-1_per_GPa": -4.6, "kinetic_energy_and_motion": "Cu 100%"}, {"frequency_cm-1": 67, "symmetry": "B2u", "allowed_in": "infrared", "gruneisen_parameter": -1.4, "slope_cm-1_per_GPa": -2.7, "kinetic_energy_and_motion": "Cu 99%"}, {"frequency_cm-1": 68, "symmetry": "B3u", "allowed_in": "infrared", "gruneisen_parameter": -2.0, "slope_cm-1_per_GPa": -4.0, "kinetic_energy_and_motion": "Cu 100%"}, {"frequency_cm-1": 69, "symmetry": "B1u", "allowed_in": "infrared", "gruneisen_parameter": -0.1, "slope_cm-1_per_GPa": -0.2, "kinetic_energy_and_motion": "Cu 97%"}, {"frequency_cm-1": 129, "symmetry": "B3u", "allowed_in": "infrared", "gruneisen_parameter": 0.0, "slope_cm-1_per_GPa": 0.0, "kinetic_energy_and_motion": "Cu 88%"}, {"frequency_cm-1": 148, "symmetry": "Au", "allowed_in": "neither Raman nor infrared", "gruneisen_parameter": 0.5, "slope_cm-1_per_GPa": 1.9, "kinetic_energy_and_motion": "Cu 100%"}, {"frequency_cm-1": 170, "symmetry": "B2u", "allowed_in": "infrared", "gruneisen_parameter": 0.4, "slope_cm-1_per_GPa": 1.9, "kinetic_energy_and_motion": "Cu 93%"}, {"frequency_cm-1": 186, "symmetry": "B1u", "allowed_in": "infrared", "gruneisen_parameter": 0.3, "slope_cm-1_per_GPa": 1.6, "kinetic_energy_and_motion": "Cu 69%, O 31%"}, {"frequency_cm-1": 266, "symmetry": "Ag", "allowed_in": "Raman", "gruneisen_parameter": 0.43, "slope_cm-1_per_GPa": 3.3, "kinetic_energy_and_motion": "O 100%"}, {"frequency_cm-1": 322, "symmetry": "B1u", "allowed_in": "infrared", "gruneisen_parameter": -0.1, "slope_cm-1_per_GPa": -0.9, "kinetic_energy_and_motion": "Cu 93%"}, {"frequency_cm-1": 450, "symmetry": "B1u", "allowed_in": "infrared", "gruneisen_parameter": 0.18, "slope_cm-1_per_GPa": 2.3, "kinetic_energy_and_motion": "Cu 52%, O 48%; stretches Cu–O"}, {"frequency_cm-1": 564, "symmetry": "B2g", "allowed_in": "Raman", "gruneisen_parameter": -0.2, "slope_cm-1_per_GPa": -3.3, "kinetic_energy_and_motion": "O 100%; stretches Cu–O"}, {"frequency_cm-1": 578, "symmetry": "B3g", "allowed_in": "Raman", "gruneisen_parameter": -0.17, "slope_cm-1_per_GPa": -2.8, "kinetic_energy_and_motion": "O 100%; stretches Cu–O"}, {"frequency_cm-1": 648, "symmetry": "B3u", "allowed_in": "infrared", "gruneisen_parameter": -0.2, "slope_cm-1_per_GPa": -3.7, "kinetic_energy_and_motion": "O 77%, Cu 23%; stretches Cu–O"}, {"frequency_cm-1": 673, "symmetry": "B2u", "allowed_in": "infrared", "gruneisen_parameter": -0.05, "slope_cm-1_per_GPa": -1.0, "kinetic_energy_and_motion": "O 81%, Cu 19%; stretches Cu–O"}], "bulk_modulus_GPa": 35, "percent_change_of_axes_for_1_percent_of_volume": {"a": 0.15, "b": 0.0, "c": 0.85}}, "measured": ["Measured on Cu2O (Cu2O type, Pn-3m): bulk modulus 111.96 GPa (adiabatic, Hill average from single-crystal elastic constants, ultrasonic pulse).", "Measured on Cu2O (cuprite, Pn-3m): bulk modulus 110 GPa (low-temperature limit).", "Measured on Cu2O (cuprite, simple cubic, Pn-3m): bulk modulus 112 GPa (quoted earlier experiment)."], "structure": {"cell": {"a": 6.645, "b": 7.445, "c": 3.163}, "sites": [["Cu", "4a", 0, 0, 0], ["Cu", "4c", 0.25, 0.25, 0.25], ["O", "4e", 0, 0.25, 0.993]], "relaxed_in": "r²SCAN", "starting_structure": "a calculated one from the Open Quantum Materials Database"}, "ground_state": {"method": "r²SCAN", "program": "dft", "energy_above_hull_meV_per_atom": 148, "magnetic_order": "none"}, "notes_on_the_results": {"notes": ["If it's really a metal, free electrons largely hide the infrared lines.", "Its harmonic spectrum, by frozen waves, has a mode of 24i cm⁻¹ at q = (1/2, 0, 1/2), so the crystal may distort at 0 K, and all of this is for the undistorted structure.", "The remaining notes are on the crystal's structure and ground state.", "The crystal's relaxation began in space group Pnma with 12 atoms in the primitive cell, and ended within 0.03 Å of the higher symmetry of space group Imma.", "Another structure of this formula, a measured one (COD 9007497) in space group Pn-3m, lies 122 meV per atom below the crystal."]}, "run_times": {"this_property": ["r²SCAN relaxation in a fixed cell, 8 runs (6 atoms, 1,152 k-points): from 4 s (1 step) to 12 s (3 steps) on 16 vCPUs (AMD EPYC), summing to 64 s.", "r²SCAN DFPT Γ-point phonons with their ground state, 3 runs (6 atoms, 1,152 k-points): 8.0 to 8.6 min each on 16 vCPUs (AMD EPYC), summing to 25 min.", "Together these used 6.9 vCPU-hours."]}}